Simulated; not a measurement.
{"formula": "RaYbAgS3", "space_group": "C2/m", "property": "orbital make-up of the electronic states", "method": {"name": "r²SCAN, with Löwdin's projections of the states", "program": "our DFT code", "known_error": "In our tests on 61 crystals, our DFT code and VASP agreed within 0.05 eV on a centre and 1 point on a share nine times in ten, but another choice of orbitals often changes a share by 10 to 60% of itself, and typically moves a centre by 0.1 eV, or by 0.3 for an early metal's d and 0.7 for a metal's p."}, "notes": ["Our DFT code projects the states on free atoms' orbitals, made orthogonal by Löwdin's method, and our own script averages over energy, so counts and shares are approximate.", "A shell's centre is the mean energy of the middle 80% of its filled states, over all its element's atoms, and its marks are the means around their 10% and 90% points. Its count includes its share of the bonds, so a formally empty shell has one too.", "Energies are from the Fermi level, and states are counted down to −12 eV, or −17 for Yb 5d and S 3p. A shell may have gaps between its marks, so its centre is a mean and needn't be a level. Weight in a distant band can pull a mark far out, and the centre too.", "Densities of states are of both spins, and are converged to about 5%, except beside narrow peaks and in dips. Those at the Fermi level are averaged over about 0.1 eV, so beside a steep edge they take in its tail.", "The rest of the states lies in shells that aren't named, such as most elements' outer s, or in no orbital, as between the atoms. Most metals' empty p shells aren't projected on, so their neighbours' counts and shares take in part of that weight.", "The empty d shell of Ra is projected on for the shares, and not for the counts.", "The d shells of Ra and Yb are wide enough to take in part of the neighbours' states, so their weight in the filled states and at the Fermi level can be too high.", "These states are calculated without spin–orbit coupling, which would split Yb 4f.", "The remaining notes are on the crystal's structure and ground state.", "Nearly all the compounds of Ra from which the hull is built are copies of like elements' compounds, so a missing competing phase is likelier than usual.", "r²SCAN binds trivalent Yb too weakly, by about 0.6 eV for each Yb atom beyond its usual error, and divalent YbCl₂ by 0.4, in our tests against measurement. It also puts Yb's filled 4f levels too high, which narrows the gap of a compound of divalent Yb or closes it.", "r²SCAN can give a metal moments that are too large, or that the real one lacks, and can choose the wrong order."], "caution": "The crystal's structure or ground state is in some doubt; see the notes after the results.", "structure": {"cell": {"a": 17.377, "b": 4.119, "c": 8.708, "beta": 103.65}, "sites": [["Ag", "4i", 0.0066, 0, 0.7033], ["Ra", "4i", 0.3605, 0, 0.9316], ["Yb", "4i", 0.3363, 0, 0.4234], ["S", "2a", 0, 0, 0], ["S", "2d", 0, 0.5, 0.5], ["S", "4i", 0.1681, 0, 0.7889], ["S", "4i", 0.1718, 0, 0.3711]], "relaxed_in": "r²SCAN", "starting_structure": "a guess, made by putting other elements into another crystal's structure, with its cell estimated from like compounds, by learned potentials and a fit to DFT's volumes"}, "values": {"filled_shells": {"Ag 4d": {"electrons_per_atom": 9.8, "centre_eV": -3.26, "lower_mark_eV": -4.2, "upper_mark_eV": -1.5}, "Yb 5d": {"electrons_per_atom": 1.9, "centre_eV": null, "lower_mark_eV": null, "upper_mark_eV": -1.5}, "Yb 4f": {"electrons_per_atom": 13.3, "centre_eV": -1.38, "lower_mark_eV": -2.1, "upper_mark_eV": -0.7}, "S 3p": {"electrons_per_atom": 5.0, "centre_eV": -2.16, "lower_mark_eV": -4.0, "upper_mark_eV": -0.7}}, "states_at_the_fermi_level_per_eV_per_atom": 0.8, "mean_states_per_eV_per_atom_in_ranges_from_the_fermi_level": {"−1.5 to 0 eV": 1.44, "−0.3 to 0 eV": 0.67, "0 to 0.3 eV": 0.56, "0 to 1.5 eV": 0.11}, "shares_at_the_fermi_level_percent": {"Yb 4f": 52, "S 3p": 33, "Ag 4d": 10, "Yb 5d": 1, "Ra 6d": 1, "the rest": 3}, "states_at_the_fermi_level_per_eV_per_atom_of_its_element": {"Ag 4d": 0.5, "Ra 6d": 0.052, "Yb 5d": 0.057, "Yb 4f": 2.49, "S 3p": 0.53}}, "ground_state": {"method": "r²SCAN", "program": "our DFT code", "energy_above_hull_meV_per_atom": 5, "magnetic_order": "ferromagnetic", "kind_of_order_is_decided_in_this_method": false}, "notes_on_the_results": {"notes": ["Part of Yb 5d lies far down, among the s bands, which pull its lower mark down to −12.3 eV, and can pull its centre too, which comes out at −4.94 eV, so neither is given as a value.", "Within 1.5 eV of the Fermi level the density of states, per eV and atom and averaged over about 0.1 eV, is highest (4.71) at the lower end of that range. Within 1.5 eV of the Fermi level it is lowest (0.000) at +1.10 eV.", "The remaining notes are on the crystal's structure and ground state.", "The magnetic order is undecided, since the lowest states are too close to rank with confidence.", "With an open 4f shell on Yb, the crystal may really have a gap: in our tests r²SCAN left none in NaYbS₂, to which HSE06 gave 2.2 eV."]}, "run_times": {"this_property": ["Our DFT code, r²SCAN single point with density of states, 2 runs (12 atoms, 405 k-points, 2,048-point k-mesh for the density of states, spin-polarised): 6.8 to 10 min each on 16 vCPUs (Intel Xeon).", "Of these, the runs added for the analysis of the shells (methods run: r²SCAN) used 1.8 vCPU-hours.", "Of these, the runs added for the analysis of the Fermi level (methods run: r²SCAN) used 2.7 vCPU-hours.", "A calculation may also rest on runs that weren't added for it."]}}